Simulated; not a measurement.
{"formula": "Li2NiF4", "space_group": "Imma", "property": "refractive index and optical absorption", "method": {"name": "r²SCAN+U by independent particles, moved to HSE06's gap, without excitons, local fields, phonons or spin–orbit coupling", "program": "dft", "known_error": "We have no test on magnets, and in our tests on 54 other crystals with direct gaps over 1.2 eV, it missed the refractive index measured below the gap by 3% on average."}, "notes": ["In a magnet one shift for all transitions is crude, and those within an ion's own shell, which colour many such crystals, are missing.", "The onsets share the error of HSE06's gap. In our tests on 44 magnetic insulators of 3d metals, HSE06 missed the measured gap, mostly an edge of absorption, by 0.7 eV on average, and was usually too wide.", "The remaining notes are on the crystal's structure and ground state.", "In our tests on five chlorides and bromides, the gap in r²SCAN with a U was up to 1.5 eV too narrow. We have tested no fluoride, whose gap may be several eV too narrow.", "r²SCAN+U can choose the wrong magnetic order, or give one to a crystal that really has none."], "structure": {"cell": {"a": 5.774, "b": 5.931, "c": 8.263}, "sites": [["Li", "4c", 0.25, 0.25, 0.25], ["Li", "4e", 0, 0.25, 0.6362], ["Ni", "4a", 0, 0, 0], ["F", "8h", 0, 0.0159, 0.239], ["F", "8i", 0.2369, 0.25, 0.0029]], "relaxed_in": "r²SCAN+U (U = 2.4 eV on Ni)", "starting_structure": "a calculated one from the Materials Project"}, "values": {"refractive_index_at_long_wavelengths": 1.45, "electronic_permittivity": 2.1, "refractive_index_at_589_nm": 1.46, "refractive_index_at_589_nm_by_polarisation": {"along a": 1.44, "along b": 1.46, "along c": 1.46}, "birefringence_at_long_wavelengths": 0.015, "birefringence_at_589_nm": 0.016, "abbe_number": 84, "onset_of_direct_absorption_at_1_per_μm_eV": 6.45, "onset_above_band_gap_eV": 0.1, "onset_of_direct_absorption_at_10_per_μm_eV": 8.2, "direct_absorption_at_589_nm_per_μm": 0, "efficiency_of_an_ideal_solar_cell_0.5_μm_thick_by_direct_absorption_percent": 0.0}, "ground_state": {"method": "r²SCAN+U", "program": "dft", "energy_above_hull_meV_per_atom": 6, "magnetic_order": "antiferromagnetic"}, "notes_on_the_results": {"notes": ["Every transition is moved up by 1.11 eV, which makes the least direct gap 6.43 eV, as in HSE06. The band gap in HSE06 is 6.35 eV, and without phonons nothing is absorbed between the two.", "The transition across r²SCAN+U's least direct gap is forbidden or nearly so: its Kane energy 2|p|²/m is under 0.01 eV. The first transition at that point whose mean Kane energy is 1 eV or more lies 2.38 eV higher.", "Some polarisation reaches 1 per μm at 6.43 eV, and at 6.66 eV all of them do, a spread of 0.23 eV. By axis, it is first reached at 6.51 eV along a, 6.45 eV along b and 6.43 eV along c. In between, the strongest absorption falls back to 1.6 per μm, at 6.60 eV.", "Up to 13 eV, the mean ε₂, smoothed by 0.1 eV, has peaks of 0.15 at 6.7 eV, 1.6 at 9.1 eV and 1.1 at 10.5 eV."]}, "run_times": {"this_property": ["HSE06 single point with band energies (28 atoms, 24 k-points, bands at 5 k-points, spin-polarised): 30 s on 16 vCPUs (AMD EPYC).", "r²SCAN+U single point with independent-particle optics (28 atoms, 150 k-points, 75-point k-mesh for the optics, 193 bands, k·p interpolation between the k-points, spin-polarised): 77 s on 16 vCPUs (Intel Xeon).", "r²SCAN+U single point with independent-particle optics (28 atoms, 150 k-points, 1 k-point for the optics, 67 empty bands, spin-polarised): 67 s on 16 vCPUs (Intel Xeon).", "Together these used 46 vCPU-minutes."]}}